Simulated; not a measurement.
{"fragment": "WCl", "formula": "WCl", "face": "W(110)", "about": "Part of a network of reactions for the thermal atomic layer deposition of W on itself. The slab was cut from the crystal at rev-vdW-DF2's lattice (a = 3.172 Å), and is 6.7 Å thick, with its lowest 50% of atoms held. In rev-vdW-DF2's tests of this slab with Cl, CO and an adatom, a finer k-mesh than the energies' moved an energy of adsorption by up to 0.04 eV (2.1%), a wider cell (where the site was the same) by 0.010 eV (0.5%), and more held layers by 0.02 eV (0.8%), where the percentages are of those energies' mean size.", "method": "Plane-wave PAW DFT. rev-vdW-DF2 made the structures and vibrations, from starts that learned potentials proposed, and r²SCAN+rVV10, optB88-vdW and RPBE are single points on those structures. optB88-vdW is close kin to rev-vdW-DF2, so their agreement shows little, and RPBE has no dispersion, so it binds large fragments too weakly. A star marks what is adsorbed. Each fragment is alone in its cell on a clean face, where a film that grows is crowded and rough. Energies are electronic, with no zero-point energy unless they say so. The slab is W64, with its lowest 32 atoms held, in a cell of 1.14 nm² by 25 Å, with a dipole correction. Its k-mesh is 3×3 for structures and 3×3 for energies, which are extrapolated from a Gaussian smearing of 0.2 eV. Each energy had a search for lower electronic states. rev-vdW-DF2's also tested for a magnet, and the other methods have spin only where it found one. Free molecules and solids were relaxed in rev-vdW-DF2 too, in cells and meshes of their own, and each method has one cutoff for them and the slab. Atoms count as bonded within 1.22 times the sum of their covalent radii plus 0.1 Å, and hollows of different stacking aren't told apart. Wavenumbers are with the slab held still, so by the reduced mass the stretch of a bond to one of its atoms is too low, by up to about half where that atom is much the lighter.", "search": "The learned potential PET-MAD relaxed 40 starts, which were made by docking it at random sites. It then tried 16 changes to the lowest. Another learned potential relaxed 48 more starts. DFT relaxed 5 of the proposed structures.", "known_errors": ["Against 9 binding energies of H, O and small molecules on Ru, Rh and Ir, derived from measurements, the mean absolute error was 0.33 eV (29% of the mean size) in rev-vdW-DF2, 0.49 (43%) in r²SCAN+rVV10, 0.33 (29%) in optB88-vdW and 0.29 (25%) in RPBE. In rev-vdW-DF2, all of them were too strong. RPBE's error is mostly that of NH₃ and two alkanes, which it binds too weakly or not at all. In rev-vdW-DF2, 7 differences between them of over 0.2 eV (0.61 on average) were 25% off, and 100% had the right sign. So rev-vdW-DF2 missed our pass mark (0.2 eV and 25%, with differences under 50% off and 85% right in sign). Trends between faces are barely tested. No measured case had a halogen, a precursor or a large ligand, or was on Mo or a compound.", "In all 26 whole reactions that were checked against tabulated enthalpies (of metal halides, carbonyls and RuO₄), all four methods put the way from the gaseous precursor to the film too far uphill, by a mean 1.6 to 1.9 eV a molecule (47% to 57% of the mean size). Their spread doesn't show this error, and how it's shared among the steps is unknown.", "A random 75 early fragments were searched again, about three times as hard and from another seed. In rev-vdW-DF2 that found a state over 0.1 eV lower (3% of a mean formation energy) in 6 of them, by at most 0.8 eV. The larger ones among them had had about 50 to 65 starts on PET-MAD, where later ones have 112."], "first_starts_that_became_something_else_on_PET-MAD": {"W* + Cl*": 5}, "formation_energy_eV": {"reaction": "W(solid) + HCl(g) → WCl* + 0.5 H2(g)", "rev-vdW-DF2": -0.66, "r²SCAN+rVV10": -0.78, "optB88-vdW": -0.79, "RPBE": -0.59, "range": "0.20 eV, 28% of their mean size (0.13 eV without RPBE)", "signs": "agree"}, "in_rev-vdW-DF2": {"bonded": "W to 4 W", "bonds_to_the_slab_Å": {"W1–W(s)": [2.51, 2.51, 2.8, 2.8]}, "own_bonds_Å": {"W1–Cl2": 2.29}, "bader_charge_e": -0.19, "bader_charges_e": {"W1": 0.36, "Cl2": -0.55}, "work_function_eV": {"clean": 5.02, "with_it": 5.45}, "d_band_centre_of_the_bonded_atoms_when_clean_eV": 0.0, "largest_move_of_a_slab_atom_Å": 0.13, "wavenumbers_cm-1": "27 38 81 134 159 367", "poses_and_their_eV_above_it_on_the_structures_mesh": [["W to 4 W", 0.0], ["W to 4 W; Cl to 1 W", 0.24]], "structure_Å": "W1 0.00 0.00 1.87; Cl2 -0.01 0.00 4.16; W(s) 0.96 1.35 -0.01; W(s) 1.78 -1.26 0.11; W(s) -1.78 1.26 0.11; W(s) -0.96 -1.36 -0.01"}, "doubts": ["Some of these results are doubtful; see the notes after them."], "notes_on_the_results": {"doubts": ["In DFT 1 of its 5 starts didn't stay whole, and the lowest of those became W* + Cl*, so this minimum may be a high and short-lived one, whose energy is no guide to how strongly the face binds it."]}, "run_times": ["a search for a fragment's poses with the learned potential PET-MAD (66 atoms): 79 s on 16 vCPUs (AMD EPYC).", "relaxations with a learned potential, and not DFT (66 atoms): 2 s on one shared H100.", "rev-vdW-DF2 relaxation of a slab, 6 runs (64 to 66 atoms): 78 to 680 s each on 16 vCPUs (AMD EPYC, Intel Xeon).", "rev-vdW-DF2 single point on a slab, with a search for lower electronic states, 3 runs (64 to 66 atoms): 122 to 805 s each on 16 vCPUs (AMD EPYC, Intel Xeon).", "r²SCAN+rVV10 single point on a slab, with a search for lower electronic states, 2 runs (64 to 66 atoms): 132 to 151 s each on 16 vCPUs (AMD EPYC).", "optB88-vdW single point on a slab, with a search for lower electronic states, 2 runs (64 to 66 atoms): 45 to 144 s each on 16 vCPUs (AMD EPYC, Intel Xeon).", "RPBE single point on a slab, with a search for lower electronic states, 2 runs (64 to 66 atoms): 29 to 52 s each on 16 vCPUs (AMD EPYC).", "rev-vdW-DF2 force constants of an adsorbate by finite differences in the DFT code (66 atoms): 466 s on 16 vCPUs (Intel Xeon)."]}